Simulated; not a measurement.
{"formula": "Dy2O3", "space_group": "Ia-3", "property": "point defect", "of": {"defect": "F on O's site"}, "method": {"name": "DD-RSH-CAM supercell at one k-point, with the atoms relaxed from where r²SCAN left them after a search in PBEsol, and corrected for its size, with r²SCAN's changes of energy in a larger supercell of 160 atoms", "program": "VASP 6.6.1, with our DFT code for the band gap and the permittivities, and pydefect 0.10.1 for the correction", "known_error": "Seventeen donors' levels were 0.19 eV from measured ones on average, but the six deeper than 0.1 eV were 0.4 off and the worst 1.7; those tests had no larger supercell and no relaxation in the hybrid."}, "notes": ["Only the nearest neighbours are listed, so longer bonds may be left out.", "In our tests on nine oxides of Zn, Cd or main-group metals, DD-RSH-CAM's gap was always wider than the measured one, by 0.7 eV on average. So this gap may be too wide, and levels may lie nearer one edge or both than is given.", "The remaining notes are on the crystal's structure and ground state.", "Dy is calculated as trivalent, with its 4f electrons held in the core, so their moment and levels are left out. Its PAW file is pslibrary's, regenerated with an added f projector that was set by agreement with VASP.", "The gap in r²SCAN is usually too narrow, but the 4f levels that are left out, above all Pr's and Tb's, can really lie inside a wide gap, and make the real one narrower still."], "caution": "Some of these results are doubtful; see the notes after them.", "structure": {"cell": {"a": 10.598}, "sites": [["Dy", "8a", 0, 0, 0], ["Dy", "24d", 0.2825, 0, 0.25], ["O", "48e", 0.0986, 0.141, 0.6295]], "relaxed_in": "r²SCAN", "starting_structure": "a calculated one from the Materials Project"}, "values": {"host_band_gap_eV": 6.91, "stable_charges": [1, 0, -1], "further_charges_may_be_stable": true, "transition_levels": [{"charges": "+1/0", "above_valence_band_eV": 6.0, "below_conduction_band_eV": 0.91}, {"charges": "0/-1", "above_valence_band_eV": 6.65, "below_conduction_band_eV": 0.26}], "capture_of_a_carrier": {"charge_before": 0, "captures": "hole", "zero_phonon_line_eV": 6.0, "relaxation_energy_eV": 1.29, "mean_phonon_energy_meV": 49, "huang_rhys_factor": 26.2, "classical_barrier_to_nonradiative_capture_eV": 4.31, "emission_peak_if_radiative_eV": 4.71, "emission_width_at_300_K_eV": 0.69}}, "ground_state": {"method": "r²SCAN", "program": "our DFT code", "energy_above_hull_meV_per_atom": 0, "magnetic_order_without_4f_moments": "none"}, "notes_on_the_results": {"notes": ["Charges from +1 to −1 were calculated, in a supercell of 80 atoms whose images lie 10.6 Å apart. There, at one mean-value k-point, away from Γ, VASP relaxed 14 defect structures with PBEsol, and then, with r²SCAN, the best at each charge that the defect held. A relaxation stops, often at its first step in the second functional, once it is predicted to gain under 4 meV more in the first or 8 meV in the second, and that gain is counted. One that runs out of steps may have up to 50 meV left. The size correction (after Kumagai and Oba) uses a static permittivity of 12.8.", "VASP then relaxed the perfect cell and four of the defect's structures in DD-RSH-CAM, on the same lattice. The perfect cell's atoms moved by up to 0.02 Å, which gained 0.08 eV, and the defect's structures were given the same moves beforehand. The valence-band top is the perfect cell's highest level, moved by r²SCAN's step from its k-point to the true top. The gap of 6.91 eV is DD-RSH-CAM's by our DFT code on r²SCAN's structure, plus the 0.02 eV by which relaxing widened it at the cell's k-point. The 4f electrons of Dy are held in the core, so any band edge, level or trapping that they would bring is left out. DD-RSH-CAM's share of exact exchange falls from 100% at short range to 26% at long range, which is the inverse of the crystal's electronic permittivity, and is half way between at 0.4 Å.", "With r²SCAN, VASP also relaxed the states that are stable or nearly so in a larger supercell, of 160 atoms whose images lie 15.0 Å apart, and corrected them likewise. That changed their energies by 0.00 eV at +1, −0.01 eV at 0 and +0.01 eV at −1. DD-RSH-CAM wasn't run in that cell, and its energies at those charges are given the same changes.", "As the Fermi level rises through the gap, the defect's charge goes from +1 to 0, then −1. (+1/0) lies 6.00 eV above the valence-band top and 0.91 eV below the conduction-band bottom. (0/−1) lies 6.65 eV above the valence-band top and 0.26 eV below the conduction-band bottom.", "Counting from the valence-band top, the study from r²SCAN's energies, in HSE06's gap of 5.5 eV, has (+1/0) at 4.83 eV. That puts (+1/0) 0.65 eV below HSE06's conduction-band bottom. That study's energy at a charge of 0 isn't plain r²SCAN's, whose self-interaction tends to spread a carrier. The trapped electron's energy is taken from its orbital, as calculated in the same structure without that carrier. Not all of that study's levels are settled.", "At a charge of +1, it has 4 Dy at 2.37 to 2.46 Å and 3 O at 2.85 to 2.88 Å, where O had 4 Dy at 2.26 to 2.31 Å and 3 O at 2.90 Å. At a charge of 0, with one unpaired electron and 79% of the atoms' spin on four Dy, it has 4 Dy at 2.34 to 2.62 Å and 1 O at 2.84 Å, where O had 4 Dy at 2.26 to 2.31 Å and 1 O at 2.90 Å. At a charge of −1, it has 4 Dy at 2.25 to 2.49 Å and 1 O at 2.72 Å, where O had 4 Dy at 2.26 to 2.31 Å and 1 O at 2.92 Å, and lies 0.3 Å off the site.", "The defect's own relaxation in DD-RSH-CAM gained 0.01 eV at +1, 0.04 eV at 0 and 0.07 eV at −1. With self-interaction taken out, the study in r²SCAN traps an electron 0.65 eV from the conduction-band bottom, at a charge of 0. Methods can differ by half an eV or more on such a carrier, even on one structure.", "At a charge of 0 the defect can capture a hole from the valence-band top, which frees 6.00 eV. The atoms then move, by 3.8 amu^½ Å in mass-weighted distance, and give 1.29 eV to phonons, so the emission peaks at 4.71 eV. Of that relaxation, 0.21 eV is the correction for the cell's size, mostly for the ions' polarisation beyond it. The motion and its forces are only those within the cell. By the forces that set off that motion, the phonons' mean energy is 49 meV, and so the Huang–Rhys factor is 26. That makes the band 0.59 eV wide at half its height in the cold, and 0.69 eV at 300 K. The two states' parabolas cross 4.3 eV up, which is the classical barrier to capture without light. Any error in DD-RSH-CAM's gap passes into these energies. Stiff modes rule the phonons' mean energy, so the Huang–Rhys factor is a lower bound. This hybrid's light wasn't checked against measurement.", "No starting structure put a second electron into the first one's distortion, so a state with two may lie lower than any here, which would deepen its level or add one.", "The remaining notes are on the crystal's structure and ground state.", "Only estimates put some other structures of this formula higher, so one may still be lower. They rest partly on a stored DFT result in VASP's r²SCAN+rVV10, shifted by a fit to the scale of our DFT code's r²SCAN, and partly on a structure that a learned potential relaxed, and DFT didn't."]}, "run_times": {"this_property": ["Our DFT code, r²SCAN DFPT permittivity and Born charges with their ground state (40 atoms, 3×3×3 k-mesh): 87 s on 16 vCPUs (AMD EPYC).", "Our DFT code, RPA@r²SCAN dielectric matrix at one q-point with its ground state (40 atoms, 1 k-point, 2,483 empty bands, 100 eV screening cutoff): 50 s on 16 vCPUs (AMD EPYC).", "Our DFT code, DD-RSH-CAM single point (40 atoms, 2×2×2 k-mesh): 90 s on 16 vCPUs (AMD EPYC).", "Our DFT code, DD-RSH-CAM's screened stand-in single point with band energies (40 atoms, 2×2×2 k-mesh, bands at 2 k-points): 3.1 min on 16 vCPUs (AMD EPYC).", "Our DFT code, r²SCAN single point (40 atoms, 3×3×3 k-mesh): 10 s on 4 vCPUs (AMD EPYC).", "Our DFT code, HSE06 single point with band energies (40 atoms, 2×2×2 k-mesh, bands at 2 k-points): 2.6 min on 16 vCPUs (AMD EPYC).", "Our DFT code, r²SCAN single point with band energies (40 atoms, 32 k-points, bands at 4 k-points): 18 s on 4 vCPUs (AMD EPYC).", "Our DFT code, r²SCAN DFPT Γ-point phonons, permittivity and Born charges with their ground state (40 atoms, 3×3×3 k-mesh): 9.3 min on 16 vCPUs (AMD EPYC).", "pydefect, finite-size charge corrections, 23 runs: 2 to 4 s each on 4 vCPUs (Intel Xeon), summing to 54 s.", "Its runs, timed or not, include those on the perfect crystal, and the semilocal search for the defect's structures."]}}